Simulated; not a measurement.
{"formula": "ZrCuIn", "space_group": "F-43m", "property": "band gap", "method": {"name": "HSE06, without phonons or spin–orbit coupling, but for the values that name the coupling", "program": "dft", "known_error": "In our tests HSE06 closed several narrow gaps, of up to 0.3 eV, and an optical one of 0.75 eV. A zero can also be false where the real crystal has a lower symmetry."}, "notes": ["The change that spin–orbit coupling makes to the gap is from HSE06 made self-consistent with it."], "caution": "The crystal's structure or ground state is in some doubt; see the notes after the results.", "values": {"band_gap_eV": 0.0, "band_gap_with_spin_orbit_eV": 0.0}, "structure": {"cell": {"a": 6.201}, "sites": [["Zr", "4a", 0, 0, 0], ["Cu", "4c", 0.25, 0.25, 0.25], ["In", "4b", 0.5, 0.5, 0.5]], "relaxed_in": "r²SCAN", "starting_structure": "a calculated one from the Alexandria database"}, "ground_state": {"method": "r²SCAN", "program": "dft", "energy_above_hull_meV_per_atom": 6, "band_gap_eV": 0.0, "magnetic_order": "none"}, "notes_on_the_results": {"notes": ["The bands touch, cross or nearly do, so any gap is under 0.05 eV.", "The band edges aren't followed once the gap has closed, so how far the bands overlap or have crossed is unknown.", "With the coupling, the valence and conduction bands overlap, by at least 0.03 eV.", "The remaining notes are on the crystal's structure and ground state.", "Learned potentials relaxed some other structures of this formula and put them higher, and DFT didn't calculate them, so one may still be lower.", "The ground state's bands, in r²SCAN, touch or overlap only slightly, and that functional can close a real gap."]}, "run_times": {"this_property": ["HSE06 single point with band energies (3 atoms, 6×6×6 k-mesh, bands at 2 k-points): 9 s on 16 vCPUs (AMD EPYC).", "r²SCAN+SOC single point with band energies (3 atoms, 432 k-points, with a search for the band edges over many further k-points): 15 s on 4 vCPUs (AMD EPYC).", "HSE06+SOC single point with band energies, 2 runs (3 atoms, 6×6×6 k-mesh): 48 s (bands at 4 k-points) and 80 s (bands at 9 k-points) on 16 vCPUs.", "Together these used 38 vCPU-minutes."]}}